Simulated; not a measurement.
{"material": "AlN with Y on 33.3% of the cation sites, as a (0001) film at -2% biaxial strain", "wanted": "its permittivity, stiffness and piezoelectric constants", "series": ["AlN with 16 X on cation sites, in a cell of 48 formula units, as a film at -2% strain: the element X changes", "AlN with n Y on cation sites, in a cell of 48 formula units, as a film at -2% strain: the number n changes", "AlN with 16 Y on cation sites, in a cell of 48 formula units, as a film: the strain changes"], "method": "Plane-wave PAW DFT in our DFT code, at 0 K, in a neutral periodic cell of 48 formula units, Al32Y16N48, with a smooth cutoff centred at 570 eV (510 in HSE06). Structures were searched with the learned potential PET-MAD, and relaxed on the forces of r²SCAN+rVV10. The cations are in one fixed quasi-random arrangement. The film is a bulk cell with no surfaces, whose plane is held at this strain from the same composition's stress-free wurtzite phase (positive is tensile). Its height is free. Values in r²SCAN, PBEsol and LDA are each relaxed again in that functional, on its own lattice. Gaps are between the last filled and the first empty level on four k-points that include Γ, after a search for lower electronic states, and HSE06's are on the r²SCAN+rVV10 structures. Optical permittivities and Born charges are by perturbation theory, on k-points that our DFT code refines. The ions' harmonic response, the stiffness and the Berry phases are by finite differences on the k-point (¼, ¼, ¼).", "definitions": "Permittivities are relative and at fixed strain, stiffnesses are at fixed field, and piezoelectric constants are the proper ones. All are those of one domain, with no part from moving walls, hopping defects or a change of phase. Axis 3 is c, from a cation to the anion that it bonds along c, and the tensors are averaged about it. d33f = e33/C33 and e31f = e31 − e33·C13/C33 are a clamped film's, kt² = e33²/(e33² + ε₀·ε33·C33), and the sound speed is the longitudinal one at open circuit. Stiffnesses are the slopes of the stress in the strained state, and C13 is that of σ3. The effective polar frequency is that at which one vibration with all the Born charges' strength would give the ions' part of the permittivity. The shifts are means along axis 3, for a field or a strain along it, and linearity is tested only there. Coordinations are Hoppe's effective ones.", "known_errors": ["Mean errors of r²SCAN+rVV10 against measurements at room temperature, with marks that were set beforehand: undoped wurtzites' stiffness, 5% on 15 values (mark 10%); undoped wurtzites' piezoelectric constants, 17% on 6 values (mark 20%); undoped wurtzites' static permittivity, 8% on 5 values (mark 15%); AlScN's stiffness, 5% on 14 values (mark 10%) and 8% on 6 changes with doping (mark 50%); AlScN's piezoelectric constants e, 10% on 11 values (mark 20%) and 22% on 2 changes with doping (mark 50%); AlScN's piezoelectric constants d, 13% on 7 values (mark 30%); d33 in wurtzite alloys other than AlScN, 57% on 4 values (mark 30%), which misses; their gain in d33, 37% on 6 changes with doping (mark 50%); AlN alloys' coupling, 36% on 7 values (mark 30%) and 65% on 2 changes with doping (mark 50%), which misses; AlN alloys' sound speed, 6% on 5 values (mark 7%) and 20% on 3 changes with doping (mark 50%); AlN alloys' static permittivity, 19% on 8 values (mark 20%); wurtzites' optical permittivity, 12% on 11 values (mark 10%) and 37% on 5 changes with doping (mark 50%), which misses.", "For AlN and its alloys alone, the sizes were off by these amounts: static permittivity −35 to +15% (9 values); constants e −13 to +24% (14 values); constants d −22 to +28% (9 values); coupling −4 to +94% (7 values); stiffness −16 to +14% (19 values); optical permittivity −6 to −3% (3 values).", "Most alloys' measured values are films' or resonators', and laboratories differ by up to about half, so that error may not all be the method's. Strained films, GaN's piezoelectric constants and hosts other than AlN, GaN and ZnO weren't checked against measurements.", "Against denser k-meshes, in three alloys, the semilocal permittivities, stiffnesses and e33 moved by 0.2% at most, and the shears' e by under 2%.", "In 8 polar cells VASP, along our DFT code's patterns of shifts, differed on average by 12.6% in the ions' part of ε33, 1.2% in e33 and 0.3% in C33.", "In 12 nitride alloys, the standard deviation between two or three quasi-random arrangements was 0 to 8% in e33, 1 to 12% in d33f and 0 to 5% in ε33."], "phases": {"wurtzite": {"static_permittivity_33": {"r²SCAN+rVV10": 12.6, "r²SCAN": 12.66, "PBEsol": 13.28, "LDA": 13.0}, "static_permittivity_11": {"r²SCAN+rVV10": 10.35, "r²SCAN": 10.35, "PBEsol": 10.88, "LDA": 10.73}, "optical_permittivity_33": {"r²SCAN+rVV10": 5.26, "r²SCAN": 5.23, "PBEsol": 5.78, "LDA": 5.72}, "optical_permittivity_11": {"r²SCAN+rVV10": 5.19, "r²SCAN": 5.16, "PBEsol": 5.69, "LDA": 5.65}, "e33_C_per_m2": {"r²SCAN+rVV10": 1.65, "r²SCAN": 1.58, "PBEsol": 1.72, "LDA": 1.8}, "e31_C_per_m2": {"r²SCAN+rVV10": -0.92, "r²SCAN": -0.89, "PBEsol": -0.9, "LDA": -0.94}, "e15_C_per_m2": {"r²SCAN+rVV10": -0.65, "r²SCAN": -0.62, "PBEsol": -0.63, "LDA": -0.66}, "d33f_pm_per_V": {"r²SCAN+rVV10": 6.4, "r²SCAN": 6.15, "PBEsol": 7.2, "LDA": 7.22}, "e31f_C_per_m2": {"r²SCAN+rVV10": -1.77, "r²SCAN": -1.68, "PBEsol": -1.82, "LDA": -1.93}, "thickness_coupling_kt2_percent": {"r²SCAN+rVV10": 8.6, "r²SCAN": 8.0, "PBEsol": 9.5, "LDA": 10.1}, "C33_GPa": {"r²SCAN+rVV10": 257, "r²SCAN": 257, "PBEsol": 239, "LDA": 249}, "C11_GPa": {"r²SCAN+rVV10": 260, "r²SCAN": 262, "PBEsol": 248, "LDA": 257}, "C12_GPa": {"r²SCAN+rVV10": 139, "r²SCAN": 137, "PBEsol": 136, "LDA": 143}, "C13_GPa": {"r²SCAN+rVV10": 132, "r²SCAN": 128, "PBEsol": 128, "LDA": 137}, "C44_GPa": {"r²SCAN+rVV10": 59, "r²SCAN": 60, "PBEsol": 56, "LDA": 58}, "sound_speed_along_c_km_per_s": {"r²SCAN+rVV10": 8.22, "r²SCAN": 8.21, "PBEsol": 7.97, "LDA": 8.07}, "gap_eV": {"r²SCAN+rVV10": 3.24, "r²SCAN": 3.27, "PBEsol": 2.74, "LDA": 2.82, "HSE06": 3.98}, "lattice_constants_A": {"r²SCAN+rVV10": [3.279, 5.28], "r²SCAN": [3.283, 5.291], "PBEsol": [3.283, 5.27], "LDA": [3.258, 5.227]}, "what_explains_them_in_r²SCAN+rVV10": {"c_over_a": 1.61, "mean_u": 0.3832, "least_and_most_buckling_of_a_column_A": [0.33, 0.81], "volume_per_cation_site_A3": 24.58, "density_g_per_cm3": 4.164, "by_element": {"Al": {"coordination": 3.9, "bond_A": 1.909, "bader_charge_e": 2.48, "born_charge_11_33_e": [2.6, 2.71], "shift_against_N_pm_per_MV_per_cm": 0.26, "shift_against_N_pm_per_percent_of_strain": 0.61}, "Y": {"coordination": 4.0, "bond_A": 2.213, "bader_charge_e": 1.95, "born_charge_11_33_e": [3.24, 3.32], "shift_against_N_pm_per_MV_per_cm": 0.46, "shift_against_N_pm_per_percent_of_strain": 2.22}, "N": {"coordination": 3.4, "bond_A": 1.952, "bader_charge_e": -2.31, "born_charge_11_33_e": [-2.81, -2.91]}}, "mean_stress_in_the_plane_GPa": -5.2, "effective_polar_frequency_11_33_per_cm": [548, 476], "ions'_part_of_the_permittivity_33": {"linear": 7.34, "between fields of ±1 MV/cm": 7.32}, "with_the_ions_clamped": {"e33_C_per_m2": -0.63, "C33_GPa": 376}, "ions'_part_of_e33_C_per_m2": {"linear": 2.28, "between strains of ±0.5%": 2.28}}}}, "changes": {"from": "AlN with Y on 33.3% of the cation sites, as a (0001) film at 0% biaxial strain", "the wurtzite phase's static permittivity along c": {"r²SCAN+rVV10": -1.19, "r²SCAN": -1.23, "PBEsol": -1.3, "LDA": -1.22, "methods_agree_on_the_sign": "yes"}, "the wurtzite phase's e33, in C/m²": {"r²SCAN+rVV10": -0.45, "r²SCAN": -0.46, "PBEsol": -0.51, "LDA": -0.51, "methods_agree_on_the_sign": "yes"}, "the wurtzite phase's d33 with its plane clamped, in pm/V": {"r²SCAN+rVV10": -2.85, "r²SCAN": -2.86, "PBEsol": -3.55, "LDA": -3.4, "methods_agree_on_the_sign": "yes"}, "the wurtzite phase's thickness coupling kt², in %": {"r²SCAN+rVV10": -5.1, "r²SCAN": -5.0, "PBEsol": -6.2, "LDA": -6.2, "methods_agree_on_the_sign": "yes"}, "the wurtzite phase's C33, in GPa": {"r²SCAN+rVV10": 30, "r²SCAN": 30, "PBEsol": 31, "LDA": 31, "methods_agree_on_the_sign": "yes"}}, "r²SCAN+rVV10_structure_of_the_wurtzite_phase": {"cell_A": [[9.836, 0.0, 0.0], [0.0, 11.358, 0.0], [0.0, 0.0, 10.56]], "fractional_positions": {"Al": "0.9996 0.0161 0.9935; 0.1680 0.2414 0.9988; 0.9972 0.1562 0.2440; 0.9933 0.0131 0.5027; 0.1466 0.2570 0.5018; 0.9921 0.1711 0.7483; 0.1598 0.4123 0.7503; 0.9902 0.6748 0.2679; 0.1565 0.9312 0.2647; 0.9866 0.4961 0.5168; 0.9893 0.6694 0.7433; 0.1553 0.9201 0.7500; 0.3324 0.1699 0.2644; 0.5096 0.4061 0.2589; 0.5174 0.2500 0.4878; 0.3344 0.4932 0.0108; 0.5004 0.7442 0.9935; 0.5193 0.9229 0.2622; 0.5203 0.7501 0.5065; 0.5117 0.9078 0.7386; 0.8297 0.2444 0.9863; 0.6764 0.1575 0.2640; 0.6829 0.9955 0.5003; 0.8338 0.2481 0.5073; 0.6756 0.1599 0.7357; 0.8295 0.4117 0.7428; 0.6518 0.4982 0.9926; 0.8445 0.9221 0.2614; 0.6822 0.5020 0.5092; 0.8303 0.7514 0.5107; 0.6733 0.6682 0.7410; 0.8421 0.9238 0.7405", "Y": "0.1540 0.4062 0.2426; 0.9885 0.4899 0.9776; 0.1363 0.7598 0.0159; 0.1578 0.7584 0.4914; 0.3376 0.9892 0.0128; 0.5095 0.2565 0.0165; 0.3474 0.0049 0.4832; 0.3271 0.1612 0.7384; 0.5111 0.4120 0.7443; 0.3440 0.6747 0.2336; 0.3359 0.4901 0.4893; 0.3344 0.6752 0.7620; 0.6711 0.9993 0.9977; 0.8265 0.4086 0.2557; 0.8153 0.7569 0.9881; 0.6713 0.6711 0.2543", "N": "0.0004 0.0004 0.1835; 0.1658 0.2191 0.1808; 0.9906 0.1712 0.4325; 0.1327 0.4142 0.4496; 0.0004 0.0113 0.6846; 0.1381 0.2587 0.6823; 0.9998 0.1769 0.9338; 0.1862 0.4014 0.9435; 0.9889 0.5288 0.1849; 0.1481 0.7668 0.2361; 0.9720 0.6523 0.4482; 0.1450 0.9444 0.4372; 0.9957 0.4990 0.7060; 0.1419 0.7603 0.7052; 0.9844 0.6661 0.9163; 0.1489 0.9355 0.9292; 0.3422 0.0014 0.2377; 0.5081 0.2389 0.2285; 0.3268 0.2036 0.4454; 0.5381 0.4108 0.4386; 0.3337 0.9692 0.6955; 0.5211 0.2313 0.6659; 0.3283 0.1686 0.9468; 0.4896 0.4317 0.9467; 0.3507 0.4780 0.1988; 0.5161 0.7856 0.1648; 0.3605 0.6801 0.4469; 0.5383 0.9031 0.4376; 0.3136 0.4918 0.6957; 0.5246 0.7526 0.6811; 0.3313 0.6603 0.9864; 0.5058 0.8905 0.9141; 0.6791 0.0015 0.2137; 0.8330 0.2265 0.1730; 0.6792 0.1602 0.4440; 0.8334 0.4105 0.4675; 0.6745 0.9970 0.6847; 0.8332 0.2478 0.6877; 0.6775 0.1713 0.9138; 0.7963 0.4016 0.9268; 0.6474 0.4900 0.1727; 0.8528 0.7683 0.1990; 0.6760 0.6633 0.4615; 0.8443 0.9158 0.4475; 0.6909 0.5120 0.6846; 0.8328 0.7577 0.6941; 0.6402 0.6511 0.9230; 0.8564 0.9349 0.9184"}}, "run_times": ["one phase's search with PET-MAD, and its r²SCAN+rVV10 relaxations in our DFT code (96 atoms): 172 s on 4 vCPUs (AMD EPYC).", "one phase's search with PET-MAD, and its r²SCAN+rVV10 relaxations in our DFT code (96 atoms): 146 s on 8 vCPUs (AMD EPYC).", "one phase's r²SCAN+rVV10 relaxations in our DFT code as a clamped film, with starts and steps from PET-MAD (96 atoms): 178 s on 8 vCPUs (Intel Xeon).", "r²SCAN+rVV10 relaxations and responses to fields and strains, for 1 phase, in our DFT code (96 atoms): 1,302 s on 16 vCPUs (Intel Xeon).", "the phases relaxed again in r²SCAN, in our DFT code, with steps from PET-MAD (96 atoms): 52 s on 8 vCPUs (AMD EPYC).", "r²SCAN relaxations and responses to fields and strains, for 1 phase, in our DFT code (96 atoms): 420 s on 16 vCPUs (AMD EPYC).", "the phases relaxed again in PBEsol, in our DFT code, with steps from PET-MAD (96 atoms): 56 s on 8 vCPUs (AMD EPYC).", "PBEsol relaxations and responses to fields and strains, for 1 phase, in our DFT code (96 atoms): 483 s on 16 vCPUs (Intel Xeon 6975P-C).", "the phases relaxed again in LDA, in our DFT code, with steps from PET-MAD (96 atoms): 51 s on 8 vCPUs (AMD EPYC).", "LDA relaxations and responses to fields and strains, for 1 phase, in our DFT code (96 atoms): 387 s on 16 vCPUs (Intel Xeon).", "HSE06 single points in our DFT code, with a search for lower electronic states (96 atoms): 130 s on 16 vCPUs (AMD EPYC)."]}